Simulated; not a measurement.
{"formula": "Ba3Ru2OsO9", "space_group": "R-3m", "property": "Bader charges", "method": {"name": "r²SCAN, with Bader's analysis of the density", "program": "our DFT code", "known_error": "In our tests on over 100 crystals, our DFT code's and VASP's mean charges of an element differed by 0.01 e in the median, and by about 0.3 e at most, in perchlorates, where our DFT code's match a calculation with all the electrons."}, "notes": ["A Bader charge is not an oxidation state: in a salt it's usually smaller, and in an alloy it also counts how the atoms share the space.", "Our own script averages the atoms' charges, and gives any maximum of the density on a bond between two like atoms of a non-metal or metalloid to those atoms.", "Electrons between the atoms, as in an electride, count as an atom's unless the density has a maximum there.", "The values leave out spin–orbit coupling.", "The remaining notes are on the crystal's structure and ground state.", "Without a U, r²SCAN can turn an insulating oxide or halide with moments into a metal.", "The magnetic orders were compared without spin–orbit coupling, which is strong on Ru and Os, and can change which is lowest.", "r²SCAN can give a metal moments that are too large, or that the real one lacks, and can choose the wrong order."], "caution": "The crystal's structure or ground state is in some doubt; see the notes after the results.", "structure": {"cell": {"a": 5.794, "c": 21.603}, "sites": [["Ba", "3a", 0, 0, 0], ["Ba", "6c", 0, 0, 0.2213], ["Ru", "6c", 0, 0, 0.3832], ["Os", "3b", 0, 0, 0.5], ["O", "9e", 0.5, 0, 0], ["O", "18h", 0.1563, 0.8437, 0.5558]], "relaxed_in": "r²SCAN", "starting_structure": "a calculated one, made by putting other elements into a structure from the Materials Project or the Crystallography Open Database and relaxing it with the learned potential PET-OMat"}, "values": {"mean_charges_e": {"Ba": 1.63, "Ru": 1.62, "Os": 2.09, "O": -1.14}, "mean_basin_volumes_Å3": {"Ba": 22.3, "Ru": 10.7, "Os": 10.4, "O": 12.3}}, "ground_state": {"method": "r²SCAN", "program": "our DFT code", "energy_above_hull_meV_per_atom": 11, "magnetic_order": "ferrimagnetic", "kind_of_order_is_decided_in_this_method": false}, "notes_on_the_results": {"notes": ["The remaining notes are on the crystal's structure and ground state.", "The Ru and Os ions lie on a symmetry axis and, by a rough count from the net moment, may have their d level partly filled, and no run started from a Jahn–Teller distortion that alternates from ion to ion. So r²SCAN could have missed a gap that needs such a distortion, or an order of the orbitals or charges.", "Spin–orbit coupling takes the ground state's density of states at the Fermi level from 0.19 to 0.36 per eV per atom."]}, "run_times": {"this_property": ["Our DFT code, r²SCAN single point with Bader charges (15 atoms, 784 k-points, spin-polarised): 40 s on 16 vCPUs (AMD EPYC)."]}}